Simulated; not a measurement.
{"formula": "ScAlN2", "space_group": "Pmc2_1", "property": "thermal expansion", "method": {"name": "the quasi-harmonic approximation to first order (Grüneisen's relation), by finite displacements in r²SCAN", "program": "The DFT code for the forces and stresses, with our own scripts for the phonons and their sums", "known_error": "In our test of r²SCAN on 31 insulators without moments, mostly simple and all bonded in three dimensions, the mean coefficient near 300 K was typically 9% from the measured one, and nine in ten were within 20%, while the seven whose axes were compared, all uniaxial, were typically 1 × 10⁻⁶/K off along an axis and 4 at worst, which a crystal that expands more may exceed."}, "notes": ["The phonons are frozen waves at 16 special wavevectors, in supercells of up to 48 atoms, with the crystal pulled and pushed by up to 0.8%.", "The modes and the stiffness are kept as at 0 K, so above 300 K a real crystal's coefficient usually rises further than these do.", "The full quasi-harmonic approximation, which lets the crystal soften as it swells and here, as a simplification, takes each frequency as a straight line in the strain, tends to overshoot in insulators.", "The listed modes are at the volume of 0 K, and their Grüneisen parameters are for pressure from all sides. A single mode's is less sure than a group's, above all at a low frequency.", "Left out are defects, melting and other changes of phase, and any anharmonicity beyond the modes' shift with strain.", "A mean coefficient is over the directions, and at one temperature unless a range is named. The bulk moduli are Reuss's bound. Those at 0 and 300 K are the static lattice's at those temperatures' volumes, so they have only the softening that comes from swelling. The modes are grouped by frequency, and their Grüneisen parameters are weighted by heat capacity. Those, the thermal pressures and any compliances are at the volume of 0 K with zero-point motion, and the mean coefficient is the thermal pressure over three times the modulus there.", "Wavevectors q are in the reciprocal axes of the conventional cell.", "The remaining notes are on the crystal's structure and ground state.", "The gap in r²SCAN is typically 20 to 30% too narrow, by our tests."], "caution": "Some of these results are doubtful; see the notes after them.", "values": {"mean_linear_expansion_at_300_K_1e-6_per_K": 3.7, "expansion_by_axis_at_300_K_1e-6_per_K": {"a": 4.6, "b": 3.0, "c": 3.7}, "thermal_pressure_by_axis_at_300_K_MPa_per_K": {"a": 2.1, "b": 2.0, "c": 1.5}, "compliances_at_0_K_per_TPa": {"S11": 5.52, "S22": 7.22, "S33": 18.3, "S12": -0.26, "S13": -4.41, "S23": -7.29}, "mean_linear_expansion_by_temperature_1e-6_per_K": {"100 K": null, "200 K": 2.2, "300 K": 3.7, "400 K": 4.6, "500 K": 5.1, "700 K": 5.7, "1000 K": 6.0, "1300 K": 6.1}, "mean_linear_expansion_from_300_to_1000_K_1e-6_per_K": 5.4, "fully_quasi_harmonic_expansion_at_300_K_1e-6_per_K": 3.8, "mean_gruneisen_parameter_at_300_K": 0.68, "mean_frequency_by_third_of_the_modes_cm-1": {"lowest": 222, "middle": 459, "highest": 654}, "gruneisen_parameter_by_third_of_the_modes": {"lowest": 0.3, "middle": 0.9, "highest": 1.2}, "part_of_mean_expansion_by_third_of_the_modes_1e-6_per_K": {"lowest": 0.7, "middle": 1.6, "highest": 1.5}, "thermal_pressure_at_300_K_MPa_per_K": 1.6, "zero_point_swelling_percent_of_volume": 0.72, "volume_at_300_K_Å3_per_atom": 12.25, "density_at_300_K_g_per_cm3": 3.39, "static_bulk_modulus_GPa": 143, "bulk_modulus_at_0_K_GPa": 141, "bulk_modulus_at_300_K_GPa": 141, "heat_capacity_at_constant_pressure_at_300_K_J_per_K_mol_atoms": 17.1, "specific_heat_at_300_K_J_per_g_K": 0.684, "calculated_wavevectors": [{"at": "q = (0, 1/6, 0)", "percent_of_zone": 3.7, "modes_as_cm-1_and_gruneisen_parameter": [[27, -7.0], [54, 1.0], [87, 0.9], [152, -1.7], [234, 0.63], [250, 1.36], [250, 1.3], [306, 0.89], [309, 0.04], [360, 0.14], [407, 0.74], [440, 0.87], [474, 0.11], [515, 0.04], [524, 1.77], [542, 1.99], [554, 0.88], [575, 1.58], [591, 1.5], [617, 0.53], [657, 0.86], [681, 0.71], [731, 1.43], [853, 1.29]]}, {"at": "q = (0, 1/2, 0)", "percent_of_zone": 1.9, "modes_as_cm-1_and_gruneisen_parameter": [[60, -7.9], [141, -1.1], [149, 0.8], [166, 0.8], [242, 0.72], [254, 0.89], [270, 1.13], [283, 1.07], [321, 0.37], [327, 0.8], [379, 0.28], [384, 0.8], [497, 0.07], [504, 0.03], [525, 1.8], [539, 2.01], [574, 1.48], [584, 0.96], [593, 1.55], [597, 0.18], [674, 0.51], [677, 1.37], [752, 1.23], [847, 1.32]]}, {"at": "q = (0, 1/6, 1/3)", "percent_of_zone": 7.4, "modes_as_cm-1_and_gruneisen_parameter": [[115, 1.2], [119, 1.6], [162, 0.3], [179, 0.62], [206, 0.91], [216, 1.01], [241, 0.84], [252, -0.34], [283, 0.8], [339, 0.16], [434, 1.1], [450, 1.01], [518, 0.59], [526, 1.86], [531, 0.85], [535, 1.96], [580, 1.53], [582, 1.12], [588, 1.5], [612, 0.92], [690, 1.04], [707, 0.68], [744, 1.17], [776, 0.81]]}, {"at": "q = (0, 1/2, 1/3)", "percent_of_zone": 3.7, "modes_as_cm-1_and_gruneisen_parameter": [[108, 0.7], [139, 0.3], [150, -1.2], [177, 0.33], [239, 0.06], [249, 1.09], [263, 1.04], [263, 0.2], [317, 1.14], [325, 1.04], [388, 0.98], [400, 0.91], [505, 0.68], [506, 0.6], [526, 1.86], [532, 1.95], [580, 1.5], [589, 1.52], [590, 0.85], [620, 0.62], [701, 1.1], [712, 0.59], [761, 1.06], [794, 1.25]]}, {"at": "q = (1/6, 1/6, 0)", "percent_of_zone": 7.4, "modes_as_cm-1_and_gruneisen_parameter": [[83, -1.2], [103, 1.1], [162, 0.4], [212, -0.44], [240, 0.65], [255, 1.13], [299, 1.02], [307, 0.14], [343, 0.89], [360, 0.38], [406, 0.67], [429, 0.93], [464, 0.2], [505, 0.14], [540, 1.12], [548, 1.44], [558, 1.35], [572, 1.61], [601, 1.32], [620, 0.69], [660, 0.62], [700, 1.37], [728, 1.37], [804, 1.16]]}, {"at": "q = (1/6, 1/2, 0)", "percent_of_zone": 3.7, "modes_as_cm-1_and_gruneisen_parameter": [[144, -1.0], [159, 0.5], [176, -0.42], [187, 0.85], [242, 0.77], [274, 0.87], [304, 0.9], [315, 0.98], [320, 0.4], [335, 0.68], [386, 0.41], [393, 0.82], [486, 0.18], [495, 0.18], [544, 1.09], [556, 1.51], [557, 1.67], [564, 1.43], [608, 1.17], [610, 0.68], [669, 0.57], [685, 1.43], [745, 1.19], [811, 1.28]]}, {"at": "q = (1/6, 1/6, 1/3)", "percent_of_zone": 14.8, "modes_as_cm-1_and_gruneisen_parameter": [[117, 0.4], [141, 0.6], [170, 0.07], [207, 0.59], [231, 0.29], [240, 1.14], [258, 0.18], [282, 0.35], [328, 0.83], [349, 0.56], [433, 1.09], [445, 1.06], [502, 0.61], [509, 0.78], [547, 1.43], [555, 1.39], [561, 1.52], [564, 1.37], [609, 1.24], [621, 1.0], [689, 1.13], [704, 0.98], [737, 1.15], [771, 0.88]]}, {"at": "q = (1/6, 1/2, 1/3)", "percent_of_zone": 7.4, "modes_as_cm-1_and_gruneisen_parameter": [[112, 0.4], [148, -1.2], [191, 0.38], [208, 0.32], [234, -0.05], [262, 0.54], [278, 0.53], [282, 0.87], [336, 1.15], [347, 1.02], [402, 1.05], [412, 0.91], [493, 0.62], [500, 0.57], [544, 1.5], [547, 1.56], [557, 1.47], [568, 1.31], [612, 1.18], [625, 0.96], [699, 1.16], [707, 0.66], [753, 1.06], [774, 1.24]]}, {"at": "q = (1/3, 1/6, 0)", "percent_of_zone": 7.4, "modes_as_cm-1_and_gruneisen_parameter": [[145, -1.0], [172, 0.72], [254, 0.02], [262, 0.2], [271, 0.55], [278, 0.88], [314, 0.48], [357, 0.63], [382, 0.89], [393, 0.91], [418, 0.86], [422, 0.56], [449, 0.48], [487, 0.18], [531, 1.11], [545, 1.12], [568, 1.37], [581, 1.26], [618, 1.02], [621, 1.12], [647, 0.86], [694, 1.33], [707, 1.44], [758, 1.06]]}, {"at": "q = (1/3, 1/2, 0)", "percent_of_zone": 3.7, "modes_as_cm-1_and_gruneisen_parameter": [[157, -0.9], [186, -0.06], [201, -0.32], [236, 0.73], [285, 0.55], [285, 1.11], [324, 0.64], [356, 0.43], [367, 0.88], [387, 0.51], [414, 0.7], [432, 0.89], [468, 0.36], [477, 0.35], [520, 1.04], [543, 1.42], [565, 1.08], [581, 1.66], [613, 1.0], [617, 1.1], [664, 0.81], [688, 1.36], [725, 1.17], [745, 1.19]]}, {"at": "q = (1/3, 1/6, 1/3)", "percent_of_zone": 14.8, "modes_as_cm-1_and_gruneisen_parameter": [[122, 0.6], [166, 0.4], [204, 0.12], [215, -0.89], [270, 0.74], [274, -0.13], [309, 0.02], [332, 0.73], [383, 1.11], [403, 1.16], [442, 0.96], [457, 0.97], [478, 0.72], [490, 0.65], [538, 1.21], [546, 1.2], [568, 1.18], [576, 1.32], [616, 1.18], [620, 1.27], [675, 1.09], [695, 1.29], [719, 1.11], [747, 1.01]]}, {"at": "q = (1/3, 1/2, 1/3)", "percent_of_zone": 7.4, "modes_as_cm-1_and_gruneisen_parameter": [[128, 0.3], [168, -0.2], [207, 0.31], [232, -0.71], [237, 0.13], [263, 0.81], [299, -0.11], [304, 0.62], [405, 1.23], [412, 1.02], [443, 1.05], [456, 0.94], [475, 0.59], [499, 0.57], [525, 1.22], [532, 1.41], [566, 1.12], [576, 1.45], [617, 1.24], [620, 1.32], [690, 1.13], [693, 0.87], [732, 1.18], [732, 1.12]]}, {"at": "q = (1/2, 1/6, 0)", "percent_of_zone": 3.7, "modes_as_cm-1_and_gruneisen_parameter": [[196, -0.15], [207, 0.18], [235, -0.89], [274, 0.48], [288, 0.65], [295, 1.0], [346, 0.67], [377, 0.56], [396, 0.83], [405, 0.62], [426, 0.87], [426, 0.67], [456, 0.68], [470, 0.32], [532, 0.98], [547, 1.4], [555, 0.85], [574, 1.45], [618, 1.0], [641, 1.15], [645, 1.05], [690, 1.12], [700, 1.57], [721, 1.01]]}, {"at": "q = (1/2, 1/2, 0)", "percent_of_zone": 1.9, "modes_as_cm-1_and_gruneisen_parameter": [[145, -1.4], [200, -1.08], [208, 0.23], [272, 0.51], [281, 1.16], [285, 0.58], [336, 0.73], [385, 0.45], [406, 0.35], [418, 0.52], [432, 1.18], [440, 0.56], [462, 0.76], [466, 0.57], [512, 1.11], [537, 1.47], [558, 0.98], [591, 1.68], [618, 0.89], [619, 1.03], [676, 1.12], [694, 0.92], [695, 1.05], [700, 1.55]]}, {"at": "q = (1/2, 1/6, 1/3)", "percent_of_zone": 7.4, "modes_as_cm-1_and_gruneisen_parameter": [[121, 0.7], [177, 0.83], [222, -1.64], [246, 0.44], [273, -0.4], [295, 1.06], [298, -0.27], [343, 0.5], [428, 1.2], [436, 1.14], [451, 1.0], [454, 0.86], [479, 0.93], [481, 0.68], [536, 1.07], [546, 1.22], [566, 0.94], [575, 1.26], [614, 1.31], [622, 1.45], [664, 1.04], [703, 1.01], [707, 1.13], [717, 1.26]]}, {"at": "q = (1/2, 1/2, 1/3)", "percent_of_zone": 3.7, "modes_as_cm-1_and_gruneisen_parameter": [[137, 0.2], [180, 0.61], [202, 0.46], [230, -1.56], [246, -0.07], [264, 1.15], [303, -0.58], [315, 0.51], [435, 0.99], [442, 1.33], [474, 0.96], [477, 0.75], [487, 0.98], [492, 0.95], [521, 0.96], [527, 1.36], [562, 0.92], [586, 1.46], [612, 1.5], [614, 1.15], [681, 1.05], [688, 0.95], [707, 1.1], [714, 1.27]]}]}, "structure": {"cell": {"a": 3.323, "b": 5.904, "c": 4.952}, "sites": [["Sc", "2a", 0, 0.1755, 0], ["Al", "2b", 0.5, 0.3403, 0.4814], ["N", "2a", 0, 0.1831, 0.5643], ["N", "2b", 0.5, 0.3594, 0.1015]], "relaxed_in": "r²SCAN", "starting_structure": "an ordered model of a disordered alloy, made by putting other elements into a structure from the Materials Project or the Crystallography Open Database and relaxing it with the learned potential PET-OMat"}, "ground_state": {"method": "r²SCAN", "program": "dft", "energy_above_hull_meV_per_atom": 197, "magnetic_order": "none"}, "notes_on_the_results": {"notes": ["As a check, a set that samples the zone more coarsely (9 special wavevectors, in supercells of up to 32 atoms) gives a mean coefficient of 3.8 × 10⁻⁶/K and a mean Grüneisen parameter of 0.70. Along an axis the two sets' coefficients differ by up to 0.7 × 10⁻⁶/K. Both sets were chosen by the learned potentials PET-MAD and PET-OMat, which give 3.5 and 3.0 × 10⁻⁶/K for the mean coefficient, on structures that the potentials relaxed and DFT didn't.", "At 100 K these wavevectors give a mean coefficient of 0.4 × 10⁻⁶/K, which may be far off and isn't counted as a result, since they stand poorly for the lowest modes.", "In the coarser set of wavevectors, the Grüneisen parameters of the groups of modes differ by up to 0.02, and their mean frequencies by up to 1%.", "Modes with a negative Grüneisen parameter cancel 11% of what the rest adds to the mean coefficient. In the coarser set that share is 7%.", "In DFT the crystal has no imaginary mode at the wavevectors that were calculated for these numbers, near the volume that zero-point motion gives it. It is stable throughout the zone in the learned potentials PET-MAD and PET-OMat, on structures that the potentials relaxed and DFT didn't. But in the learned potential PET-OMAD, which relaxes the structure in place of DFT, the crystal doesn't keep its structure. None of the distortions that DFT tried, frozen in with nothing relaxed, lowers its energy noticeably. If it has a very soft mode after all, so few wavevectors miss what that adds.", "A separate calculation of its harmonic spectrum, by frozen waves, found no imaginary mode at its own wavevectors.", "The remaining notes are on the crystal's structure and ground state.", "Another structure of this formula, one from the Materials Project in space group Pna2_1, lies 20 meV per atom below the crystal."]}, "run_times": {"this_property": ["The learned potential PET-OMAD, relaxation (8 atoms): 8 s on 4 vCPUs (AMD EPYC).", "The learned potential PET-MAD, relaxation, and quasi-harmonic phonons in supercells (8-atom unit cell): 89 s on 4 vCPUs (AMD EPYC).", "The learned potential PET-OMat, relaxation, and quasi-harmonic phonons in supercells (8-atom unit cell): 69 s on 4 vCPUs (AMD EPYC).", "The learned potential PET-MAD, search for soft phonons and shears in small supercells, with nothing relaxed (8-atom unit cell, 15 irreducible q-points): 63 s on 4 vCPUs (AMD EPYC).", "The learned potential PET-OMat, search for soft phonons and shears in small supercells, with nothing relaxed (8-atom unit cell, 15 irreducible q-points): 47 s on 4 vCPUs (AMD EPYC).", "r²SCAN single point, 1618 runs: from 10 s (24 atoms, 160 k-points) to 41 s (48 atoms, 40 k-points) on 16 vCPUs (AMD EPYC), summing to 9.8 h.", "r²SCAN single point, 118 runs: from 7 s to 29 s (both of those: 8 atoms, 224 k-points) on 4 vCPUs, summing to 36 min.", "Together these used 160 vCPU-hours."]}}